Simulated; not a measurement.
{"formula": "MgTiIr2", "space_group": "Fm-3m", "property": "shifts of the vibrations at Γ with pressure", "method": {"name": "harmonic modes at Γ, from force constants by perturbation theory in r²SCAN, in cells with 1% less and more volume, with the shape and atoms relaxed", "program": "The DFT code, with our own scripts for the modes and their slopes", "known_error": "In our tests on 14 insulators without moments, half of 62 measured slopes, all under 10 cm⁻¹ per GPa, were met within 0.4, and nine in ten within 1.1."}, "notes": ["A Grüneisen parameter is −d ln ν/d ln V, and a slope is that times the frequency over the bulk modulus, both at zero pressure and 0 K.", "Polar modes are taken at their transverse frequencies.", "In our tests, two codes' Grüneisen parameters differed by up to 0.15 for lines above 170 cm⁻¹, and mostly by up to 0.4 for those from 90 to 150, and none under 90 was compared.", "The values leave out spin–orbit coupling.", "The remaining notes are on the crystal's structure and ground state.", "In an intermetallic compound, boride, carbide or silicide of a transition metal, the gap in r²SCAN can be too wide as well as too narrow.", "With spin–orbit coupling a gap in r²SCAN is usually too narrow, so it needn't be nearer the real one than the gap without."], "structure": {"cell": {"a": 6.153}, "sites": [["Mg", "4a", 0, 0, 0], ["Ti", "4b", 0.5, 0.5, 0.5], ["Ir", "8c", 0.25, 0.25, 0.25]], "relaxed_in": "r²SCAN", "starting_structure": "a calculated one from the Open Quantum Materials Database"}, "values": {"highest_mode_slope_cm-1_per_GPa": 2.5, "highest_mode_gruneisen_parameter": 1.52, "least_gruneisen_parameter_of_modes_from_50_cm-1": 1.52, "modes": [{"frequency_cm-1": 171, "symmetry": "T2g", "allowed_in": "Raman", "gruneisen_parameter": 1.96, "slope_cm-1_per_GPa": 1.6, "kinetic_energy_and_motion": "Ir 100%"}, {"frequency_cm-1": 239, "symmetry": "T1u", "allowed_in": "infrared", "gruneisen_parameter": 2.28, "slope_cm-1_per_GPa": 2.5, "kinetic_energy_and_motion": "Ti 83%"}, {"frequency_cm-1": 352, "symmetry": "T1u", "allowed_in": "infrared", "gruneisen_parameter": 1.52, "slope_cm-1_per_GPa": 2.5, "kinetic_energy_and_motion": "Mg 91%"}], "bulk_modulus_GPa": 215}, "ground_state": {"method": "r²SCAN", "program": "dft", "energy_above_hull_meV_per_atom": 0, "magnetic_order": "none"}, "notes_on_the_results": {"notes": ["A separate calculation of its harmonic spectrum, by frozen waves, found no imaginary mode at its own wavevectors."]}, "run_times": {"this_property": ["r²SCAN relaxation in a fixed cell, 3 runs (4 atoms, 9×9×9 k-mesh, 1 step): 5 s each on 4 vCPUs (AMD EPYC), summing to 15 s.", "r²SCAN DFPT Γ-point phonons with their ground state, 3 runs (4 atoms, 9×9×9 k-mesh): 19 to 21 s each on 4 vCPUs (Intel Xeon), summing to 61 s.", "Together these used 5.1 vCPU-minutes."]}}